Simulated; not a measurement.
{"formula": "AgAuO2", "space_group": "P2_1/c", "property": "Bader charges", "method": {"name": "r²SCAN, with Bader's analysis of the density", "program": "our DFT code", "known_error": "In our tests on over 100 crystals, our DFT code's and VASP's mean charges of an element differed by 0.01 e in the median, and by about 0.3 e at most, in perchlorates, where our DFT code's match a calculation with all the electrons."}, "notes": ["A Bader charge is not an oxidation state: in a salt it's usually smaller, and in an alloy it also counts how the atoms share the space.", "Our own script averages the atoms' charges, and gives any maximum of the density on a bond between two like atoms of a non-metal or metalloid to those atoms.", "The values leave out spin–orbit coupling.", "The remaining notes are on the crystal's structure and ground state.", "r²SCAN puts Cu's and Ag's filled d levels too high, so such a compound's gap is typically 0.8 to 1.5 eV too narrow, and can close."], "caution": "The crystal's structure or ground state is in some doubt; see the notes after the results.", "values": {"mean_charges_e": {"Ag": 0.65, "Au": 1.16, "O": -0.9}, "mean_basin_volumes_Å3": {"Ag": 19.3, "Au": 16.8, "O": 10.8}}, "structure": {"cell": {"a": 5.663, "b": 3.852, "c": 5.478, "beta": 104.6}, "sites": [["Ag", "2a", 0, 0, 0], ["Au", "2d", 0.5, 0, 0.5], ["O", "4e", 0.3021, 0.2062, 0.7202]], "relaxed_in": "r²SCAN", "starting_structure": "a calculated one from the Materials Project"}, "ground_state": {"method": "r²SCAN", "program": "our DFT code", "energy_above_hull_meV_per_atom": 0, "magnetic_order": "none"}, "notes_on_the_results": {"notes": ["The remaining notes are on the crystal's structure and ground state.", "Only estimates put some other structures of this formula higher, so one may still be lower. They rest partly on a stored DFT result in VASP's r²SCAN, shifted by a fit to the scale of our DFT code's r²SCAN, and partly on a structure that a learned potential relaxed, and DFT didn't."]}, "run_times": {"this_property": ["Our DFT code, r²SCAN single point with Bader charges (8 atoms, 336 k-points): 18 s on 4 vCPUs (AMD EPYC)."]}}